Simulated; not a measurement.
{"formula": "Ca2AgSn2", "space_group": "P4/mbm", "property": "orbital make-up of the electronic states", "method": {"name": "r²SCAN, with Löwdin's projections of the states", "program": "our DFT code", "known_error": "In our tests on 61 crystals, our DFT code and VASP agreed within 0.05 eV on a centre and 1 point on a share nine times in ten, but another choice of orbitals often changes a share by 10 to 60% of itself, and typically moves a centre by 0.1 eV, or by 0.3 for an early metal's d and 0.7 for a metal's p."}, "notes": ["Our DFT code projects the states on free atoms' orbitals, made orthogonal by Löwdin's method, and our own script averages over energy, so counts and shares are approximate.", "A shell's centre is the mean energy of the middle 80% of its filled states, over all its element's atoms, and its marks are the means around their 10% and 90% points. Its count includes its share of the bonds, so a formally empty shell has one too.", "Energies are from the Fermi level, and states are counted down to −12 eV, or −17 for Sn 5s and Sn 5p. A shell may have gaps between its marks, so its centre is a mean and needn't be a level. Weight in a distant band can pull a mark far out, and the centre too.", "Densities of states are of both spins, and are converged to about 5%, except beside narrow peaks and in dips. Those at the Fermi level are averaged over about 0.1 eV, so beside a steep edge they take in its tail.", "The rest of the states lies in shells that aren't named, such as most elements' outer s, or in no orbital, as between the atoms. Most metals' empty p shells aren't projected on, so their neighbours' counts and shares take in part of that weight.", "The empty d shell of Ca is projected on for the shares, and not for the counts.", "The d shell of Ca is wide enough to take in part of the neighbours' states, so its weight at the Fermi level can be too high.", "These states are calculated without spin–orbit coupling, which would split Sn 5p."], "structure": {"cell": {"a": 7.509, "c": 4.835}, "sites": [["Ca", "4g", 0.1645, 0.6645, 0], ["Ag", "2b", 0, 0, 0.5], ["Sn", "4h", 0.3588, 0.8588, 0.5]], "relaxed_in": "r²SCAN", "starting_structure": "a calculated one from the Alexandria database"}, "values": {"filled_shells": {"Ag 4d": {"electrons_per_atom": 9.8, "centre_eV": -4.93, "lower_mark_eV": -5.3, "upper_mark_eV": -4.5}, "Sn 5s": {"electrons_per_atom": 1.7, "centre_eV": -7.24, "lower_mark_eV": -8.8, "upper_mark_eV": -3.0}, "Sn 5p": {"electrons_per_atom": 3.6, "centre_eV": -2.06, "lower_mark_eV": -4.9, "upper_mark_eV": -0.5}}, "states_at_the_fermi_level_per_eV_per_atom": 0.33, "mean_states_per_eV_per_atom_in_ranges_from_the_fermi_level": {"−1.5 to 0 eV": 0.51, "−0.3 to 0 eV": 0.42, "0 to 0.3 eV": 0.37, "0 to 1.5 eV": 0.39}, "shares_at_the_fermi_level_percent": {"Sn 5p": 49, "Ca 3d": 31, "Sn 5s": 4, "Ag 4d": 4, "the rest": 12}, "states_at_the_fermi_level_per_eV_per_atom_of_its_element": {"Ca 3d": 0.25, "Ag 4d": 0.072, "Sn 5s": 0.037, "Sn 5p": 0.4}}, "ground_state": {"method": "r²SCAN", "program": "our DFT code", "energy_above_hull_meV_per_atom": 95, "magnetic_order": "none"}, "notes_on_the_results": {"notes": ["Within 1.5 eV of the Fermi level the density of states, per eV and atom and averaged over about 0.1 eV, is highest (1.00) at −1.30 eV. It stays above half of that from −2.08 to −1.07 eV, which reaches beyond those 1.5 eV. Within 1.5 eV of the Fermi level it is lowest (0.21) at +1.45 eV.", "The remaining notes are on the crystal's structure and ground state.", "Another structure of this formula, one from Alexandria in space group C2/m, lies 85 meV per atom below the crystal."]}, "run_times": {"this_property": ["Our DFT code, r²SCAN single point with density of states, 2 runs (10 atoms, 200 k-points, 1,134-point k-mesh for the density of states): 11 to 14 s each on 16 vCPUs (AMD EPYC).", "Of these, the runs added for the analysis of the shells (methods run: r²SCAN) used 3.7 vCPU-minutes.", "Of these, the runs added for the analysis of the Fermi level (methods run: r²SCAN) used 2.9 vCPU-minutes.", "A calculation may also rest on runs that weren't added for it."]}}